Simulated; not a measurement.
{"formula": "TiFeCoAl", "space_group": "F-43m", "property": "refractive index and optical absorption", "method": {"name": "r²SCAN by independent particles, moved to HSE06's gap, without excitons, local fields, phonons or spin–orbit coupling", "program": "dft"}, "notes": ["The onsets share the error of HSE06's gap. In our tests on eight compounds of Cr, Fe, Co or Ni without moments, HSE06's gap was always wider than the measured one, by 0.5 to 2.3 eV, about as much as it lay above plain r²SCAN's.", "The remaining notes are on the crystal's structure and ground state.", "In an intermetallic compound, boride, carbide or silicide of a transition metal, the gap in r²SCAN can be too wide as well as too narrow."], "caution": "Some of these results are doubtful; see the notes after them.", "structure": {"cell": {"a": 5.761}, "sites": [["Ti", "4a", 0, 0, 0], ["Fe", "4c", 0.25, 0.25, 0.25], ["Co", "4d", 0.75, 0.75, 0.75], ["Al", "4b", 0.5, 0.5, 0.5]], "relaxed_in": "r²SCAN", "starting_structure": "a calculated one from the Materials Project"}, "values": {"refractive_index_at_long_wavelengths": 4.81, "electronic_permittivity": 23.1, "refractive_index_at_589_nm": 6.33, "abbe_number": null, "onset_of_direct_absorption_at_1_per_μm_eV": 1.45, "onset_above_band_gap_eV": 0.0, "onset_of_direct_absorption_at_10_per_μm_eV": 1.56, "direct_absorption_at_589_nm_per_μm": 42, "efficiency_of_an_ideal_solar_cell_0.5_μm_thick_by_direct_absorption_percent": 32.8}, "ground_state": {"method": "r²SCAN", "program": "dft", "energy_above_hull_meV_per_atom": 0, "magnetic_order": "none"}, "notes_on_the_results": {"notes": ["The shift to HSE06's gap, of 1.01 eV, is probably set by d or f levels. It would then be false for the other transitions, and this spectrum far from the real one.", "Every transition is moved up by 1.01 eV, which makes the least direct gap 1.45 eV, as in HSE06. That is also its band gap.", "The transition across r²SCAN's least direct gap, at Γ, is allowed: its Kane energy 2|p|²/m is 1.00 eV, as a mean over polarisations. Several states lie at each end, and the Kane energy is summed over those at one end.", "Up to 8 eV, the mean ε₂, smoothed, has peaks of 32 at 2.7 eV and 31 at 4.0 eV.", "Light of 589 nm lies above the direct gap, so the index there is the real part of a complex one, which we haven't tested and which can change fast with the wavelength. The index doesn't rise from 656 nm to 486, where it is 6.36 and 5.50, so it has no Abbe number.", "Sunlight (AM1.5G) offers 31.0 mA/cm² above the band gap of 1.45 eV, of which a film 500 nm thick on a mirror, with no reflection at its front, absorbs 31.0. With only the radiative loss of a perfect absorber with that gap, a film's efficiency would be 32.8%. That is as uncertain as the absorption near the edge.", "The shift exceeds the gap that it corrects, so the strength of the absorption near the edge is uncertain."], "on_the_method": {"known_error": "In our test on pyrite, in which so large a shift was set by d levels, this method put the edge of absorption over 1 eV too high."}}, "run_times": {"this_property": ["HSE06 single point with band energies (4 atoms, 7×7×7 k-mesh, bands at 4 k-points): 12 s on 16 vCPUs (AMD EPYC).", "r²SCAN single point with independent-particle optics, 2 runs (4 atoms, 9×9×9 k-mesh): 7 s (1 k-point for the optics, 21 empty bands) and 20 s (27 empty bands) on 4 vCPUs (AMD EPYC).", "Together these used 5.0 vCPU-minutes."]}}